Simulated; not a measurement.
{"formula": "MgHg3Cl8", "space_group": "R-3m", "property": "Bader charges", "method": {"name": "r²SCAN+rVV10, with Bader's analysis of the density", "program": "our DFT code", "known_error": "In our tests on over 100 crystals, our DFT code's and VASP's mean charges of an element differed by 0.01 e in the median, and by about 0.3 e at most, in perchlorates, where our DFT code's match a calculation with all the electrons."}, "notes": ["Sites are numbered by element in the order of the structure's list, and are given only where an element's atoms differ by 0.05 e or more.", "A Bader charge is not an oxidation state: in a salt it's usually smaller, and in an alloy it also counts how the atoms share the space.", "Our own script averages the atoms' charges, and gives any maximum of the density on a bond between two like atoms of a non-metal or metalloid to those atoms.", "The values leave out spin–orbit coupling.", "The remaining notes are on the crystal's structure and ground state.", "The gap of a halide in r²SCAN+rVV10 is typically 25 to 35% too narrow, by our tests."], "values": {"mean_charges_e": {"Mg": 1.74, "Hg": 0.95, "Cl": -0.57}, "charges_of_unlike_sites_e": {"Cl1": -0.46, "Cl2": -0.61}, "mean_basin_volumes_Å3": {"Mg": 5.6, "Hg": 19.5, "Cl": 28.8}}, "structure": {"cell": {"a": 7.678, "c": 17.433}, "sites": [["Mg", "3a", 0, 0, 0], ["Hg", "9e", 0.5, 0, 0], ["Cl", "6c", 0, 0, 0.2496], ["Cl", "18h", 0.1571, 0.8429, 0.082]], "relaxed_in": "r²SCAN+rVV10", "starting_structure": "a calculated one from the Alexandria database"}, "ground_state": {"method": "r²SCAN+rVV10", "program": "our DFT code", "energy_above_hull_meV_per_atom": 32, "magnetic_order": "none"}, "notes_on_the_results": {"notes": ["The remaining notes are on the crystal's structure and ground state.", "The crystal's relaxation began in space group C2/m with 12 atoms in the primitive cell, and ended within 0.03 Å of the higher symmetry of space group R-3m."]}, "run_times": {"this_property": ["Our DFT code, r²SCAN+rVV10 single point with Bader charges (12 atoms, 5×5×5 k-mesh): 19 s on 16 vCPUs (Intel Xeon)."]}}